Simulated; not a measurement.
{"formula": "Cs3In2I5Br2", "space_group": "I4/mmm", "property": "relaxed structure and formation energy", "method": {"name": "r²SCAN+rVV10", "program": "dft"}, "notes": ["A learned potential took the relaxation's first steps, and DFT finished it. No distortion of lower symmetry was looked for, except any that an order of spins or orbitals brings, so the crystal may be unstable against one.", "The values with spin–orbit coupling rest on a further run, with no atom moved. All the others leave it out.", "The hull is built from a list of measured and predicted phases of these elements, in the same method. Most of those were relaxed by a learned potential and then loosely by DFT, which in a few left the potential's cell as it was.", "The states at the Fermi level are averaged over about 0.1 eV.", "A label such as Cs1 counts that element's sites, in the structure's order.", "The formation energy is relative to bcc Cs, fcc In, solid I₂ and solid Br₂.", "Our list of phases has no other structure of this formula, so none was compared."], "caution": "Some of these results are doubtful; see the notes after them.", "values": {"formation_energy_eV_per_atom": -1.262, "energy_above_hull_meV_per_atom": 53, "cohesive_energy_eV_per_atom": 2.75, "band_gap_eV": 0.0, "states_at_fermi_level_per_eV_per_atom": 0.15, "unenhanced_sommerfeld_coefficient_mJ_per_K2_per_mol_of_atoms": 0.36, "density_g_per_cm3": 4.38, "volume_Å3_per_atom": 44.95, "magnetic_order": "none", "formation_energy_with_spin_orbit_eV_per_atom": -1.252, "band_gap_with_spin_orbit_eV": 0.0, "states_at_fermi_level_with_spin_orbit_per_eV_per_atom": 0.16, "dimensions_of_bonding": 3, "is_polar": false, "nearest_neighbours_Å": {"In–Br": 2.83, "In–I": 2.99, "Cs–Br": 3.52, "Cs–I": 3.94}, "neighbours": {"Cs1": "12 I (4 at 4.22 and 8 at 4.25 Å) [CsI₁₂ cuboctahedron]", "Cs2": "5 Br (1 at 3.52 and 4 at 4.24 Å) and 4 I at 3.94 Å", "In": "1 Br at 2.83 Å and 5 I (4 at 2.99 and 1 at 3.17 Å) [InBrI₅ octahedron]", "I1": "2 In at 3.17 Å (180° apart) and 4 Cs at 4.22 Å", "I2": "2 In at 2.99 Å (174° apart) and 4 Cs (2 at 3.94 and 2 at 4.25 Å)", "Br": "1 In at 2.83 Å and 5 Cs (1 at 3.52 and 4 at 4.24 Å)"}, "lowest_mixture_of_other_formulas": [{"formula": "CsInI3", "space_group": "P2_1/c", "share_of_atoms": 0.463, "formation_energy_eV_per_atom": -1.103, "structure_is_by_analogy": true}, {"formula": "Cs3In2Br9", "space_group": "P6_3/mmc", "share_of_atoms": 0.259, "formation_energy_eV_per_atom": -1.537, "structure_is_from": "Alexandria"}, {"formula": "CsI", "space_group": "Pm-3m", "share_of_atoms": 0.204, "formation_energy_eV_per_atom": -1.802, "structure_is_from": "the Materials Project"}, {"formula": "InI", "space_group": "Cmcm", "share_of_atoms": 0.074, "formation_energy_eV_per_atom": -0.522, "structure_is_from": "the Materials Project"}], "energy_above_that_mixture_meV_per_atom": 53}, "structure": {"cell": {"a": 5.972, "c": 30.252}, "sites": [["Cs", "2a", 0, 0, 0], ["Cs", "4e", 0, 0, 0.1852], ["In", "4e", 0, 0, 0.3951], ["I", "2b", 0, 0, 0.5], ["I", "8g", 0, 0.5, 0.1], ["Br", "4e", 0, 0, 0.3016]], "relaxed_in": "r²SCAN+rVV10", "before_relaxation": {"source": "a calculated one from the Alexandria database", "space_group": "I4/mmm", "cell": {"a": 6.131, "c": 30.679}, "sites": [["Cs", "2a", 0, 0, 0], ["Cs", "4e", 0, 0, 0.1851], ["In", "4e", 0, 0, 0.3953], ["I", "2b", 0, 0, 0.5], ["I", "8g", 0, 0.5, 0.1007], ["Br", "4e", 0, 0, 0.3021]]}}, "notes_on_the_results": {"notes": ["Through its 5 I and 1 Br, In shares corners with 5 In (In–I–In 174 to 180°). That count leaves out Cs.", "No moments survive from a start with parallel spins.", "In our runs, under 1% of the halogen-rich crystals that began from a measured structure were metals without moments. So the real crystal may distort, split its valences or take moments, and have a gap, though HSE06 seldom opened one in such a metal's own structure."], "on_the_method": {"known_error": "On compounds with a large volume per atom in our tests, it missed measured formation enthalpies by 0.06 eV per atom and volumes by 1.7% on average. Its competing phases and elements may have used any of our builds. Put on one zero, their energies agreed within 0.13 meV per atom in nine of ten, but about one magnetic run in fifty ended in another state."}}, "run_times": {"relaxation_and_ground_state": ["The learned potential PET-MAD, first guess at the structure, which DFT may not use (12 atoms): 13 s on 4 vCPUs (AMD EPYC).", "r²SCAN+rVV10 single point, 3 runs (12 atoms): from 9 s (49 k-points, light settings) to 80 s (25 k-points, spin-polarised) on 4 vCPUs (Intel Xeon), summing to 1.8 min.", "r²SCAN+rVV10 relaxation, 2 runs (12 atoms): 25 s (72 k-points, 6 steps) and 28 s (243 k-points, 5 steps) on 16 vCPUs (Intel Xeon).", "r²SCAN+rVV10 single point with band energies (12 atoms, 100 k-points, bands at 60 k-points): 20 s on 16 vCPUs (AMD EPYC).", "r²SCAN+rVV10 single point with density of states (12 atoms, 49 k-points, 392-point k-mesh for the density of states): 21 s on 16 vCPUs (Intel Xeon).", "r²SCAN+rVV10+SOC single point with density of states (12 atoms, 49 k-points, 392-point k-mesh for the density of states): 42 s on 16 vCPUs (Intel Xeon).", "Together these used 44 vCPU-minutes."]}}